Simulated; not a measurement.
{"formula": "Zn4O(AsO4)2", "space_group": "P2_1/c", "property": "point defect", "of": {"defect": "interstitial H"}, "method": {"name": "r²SCAN supercell at one k-point, searched from several starting structures in PBEsol, corrected for its size, and set against HSE06's band edges", "program": "VASP 6.6.1, with our DFT code for the band edges and the permittivity, and pydefect 0.10.1 for the correction", "known_error": "Hydrogen's levels were 0.07 eV from measured ones on average in eight semiconductors, though in wide gaps it came out deep where a shallow state is also seen; formation energies were 0.5 eV off for Schottky and Frenkel pairs, nearly all in halides, and a like calculation of neutral oxygen vacancies was 0.8 eV off."}, "notes": ["Charges from +1 to −1 were calculated, in a supercell of 120 atoms whose images lie 10.4 Å apart. There, at one mean-value k-point, away from Γ, VASP relaxed twelve defect structures with PBEsol, and then, with r²SCAN, the best at each charge that the defect held. A relaxation stops, often at its first step in the second functional, once it is predicted to gain under 4 meV more in the first or 8 meV in the second, and that gain is counted. One that runs out of steps may have up to 50 meV left. The size correction (after Kumagai and Oba) uses a static permittivity of 8.8 to 14.5 by axis.", "Only its likeliest places were calculated, so a lower one may have been missed. Only the nearest neighbours are listed, so longer bonds may be left out. HSE06 often makes so wide a gap too narrow, by a few tenths of an eV or, in the widest, by over 2 eV, so levels may lie further from one edge or both than is given, and one just inside the true gap may be missed. The edges' error also passes into the formation energies of charged states, and of those with a shallow or localised carrier.", "The remaining notes are on the crystal's structure and ground state.", "The gap of an oxide of Zn, Cd, In or tetravalent Sn in r²SCAN is often half the real one."], "caution": "Some of these results are doubtful; see the notes after them.", "structure": {"cell": {"a": 9.798, "b": 8.184, "c": 10.41, "beta": 120.9}, "sites": [["Zn", "4e", 0.0162, 0.1927, 0.0059], ["Zn", "4e", 0.295, 0.7428, 0.9578], ["Zn", "4e", 0.3457, 0.1816, 0.5226], ["Zn", "4e", 0.3986, 0.0207, 0.8453], ["As", "4e", 0.0013, 0.5166, 0.2146], ["As", "4e", 0.3431, 0.5048, 0.7348], ["O", "4e", 0.022, 0.0001, 0.1363], ["O", "4e", 0.055, 0.6572, 0.8867], ["O", "4e", 0.1053, 0.1709, 0.4043], ["O", "4e", 0.1931, 0.5725, 0.2838], ["O", "4e", 0.2604, 0.6631, 0.6154], ["O", "4e", 0.278, 0.1799, 0.1547], ["O", "4e", 0.3246, 0.5244, 0.8869], ["O", "4e", 0.4545, 0.0147, 0.6927], ["O", "4e", 0.4947, 0.1742, 0.0087]], "relaxed_in": "r²SCAN", "starting_structure": "a measured one from the Crystallography Open Database"}, "values": {"host_band_gap_eV": 3.8, "stable_charges": [1, 0], "transition_levels": [{"charges": "+1/0", "above_valence_band_eV": 3.77, "below_conduction_band_eV": 0.04, "kind": "shallow donor"}], "formation_energy_with_fermi_level_at_valence_band_top_eV": {"+1": -2.05, "0": 1.71, "-1": 5.69}, "formation_energy_with_fermi_level_in_mid_gap_eV": -0.15, "growth_for_these_energies": {"favours_the_defect": "most", "chemical_potentials_from_elements_at_0_K_eV": {"H": -1.02}, "in_equilibrium_with": ["solid Zn₇O₂(AsO₆)(AsO₄) (structure by analogy)", "solid Zn₃(AsO₄)₂ from the Materials Project", "solid Zn₃As₂O₆ from the Materials Project", "solid Zn₂(AsO₄)(OH) from the Materials Project"]}}, "ground_state": {"method": "r²SCAN", "program": "our DFT code", "energy_above_hull_meV_per_atom": 0, "magnetic_order": "none"}, "notes_on_the_results": {"notes": ["Aligned by the mean electrostatic potential, HSE06's valence-band top lies 0.90 eV below r²SCAN's, and its conduction-band bottom 0.44 eV above r²SCAN's, whose gap is 2.46 eV with the supercell's settings. Unless it is said below, a deep level stays put while those edges move, so its depth changes by that edge's shift.", "The level (+1/0) is shallow: no deeper state of its electron was found by a search that began in PBEsol, and a hydrogen-like model with a calculated band mass of 0.31 free-electron masses binds it by roughly 0.035 eV. No negative state was found to be stable in the gap (though the crossing (+1/−1) lies only 0.07 eV inside the conduction band).", "At a charge of +1, it has 1 O at 1.00 Å, and one Zn atom has moved 0.8 Å away from it.", "At a charge of −1 it or the atoms near it can rearrange, but the best such structure that was found misses being stable by 0.18 eV where it comes nearest: it has 1 As at 1.56 Å.", "From H₂ gas at 1000 K and 1 bar, whatever else that would form, H⁺ costs −2.37 eV with the Fermi level at the valence-band top.", "H₂ and O₂ are taken as no richer than at 1000 K and 1 bar, and all else is at 0 K. Steam and hydrogen's other gaseous compounds are counted only as solids at 0 K, so in a crystal that hydrogen reduces easily the true formation energy is higher. With the Fermi level less than 2.05 eV above the valence-band top its energy is below zero, so it would form until it had pushed the Fermi level back.", "Another form of this crystal is 1 meV per atom lower, so this one may be unstable to a distortion that this supercell can't hold."]}, "run_times": {"this_property": ["Our DFT code, r²SCAN single point (60 atoms, 16 k-points): 12 s on 16 vCPUs (AMD EPYC).", "Our DFT code, HSE06 single point with band energies (60 atoms, 20 k-points, bands at 1 k-point): 49 min on 32 vCPUs (AMD EPYC).", "Our DFT code, r²SCAN single point with band energies (60 atoms, 36 k-points, bands at 4 k-points): 19 s on 16 vCPUs (AMD EPYC).", "Our DFT code, r²SCAN DFPT Γ-point phonons, permittivity and Born charges with their ground state (60 atoms, 24 k-points, further k-points of its own for the field's response): 12 min on 16 vCPUs (AMD EPYC).", "pydefect, finite-size charge corrections, 15 runs: 2 to 4 s each on 4 vCPUs (AMD EPYC), summing to 38 s.", "Its runs, timed or not, include those on the perfect crystal, and any on an element, but not those behind its hull of competing phases."]}}